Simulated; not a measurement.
{"formula": "Sr3EuIrO6", "space_group": "R-3c", "property": "magnetic ground state among collinear orders", "method": {"name": "r²SCAN", "program": "dft", "known_error": "On compounds whose moments are Eu's in our tests, it told rightly whether a magnet has a net moment or is an antiferromagnet in 40 of 65, gave a net moment to 25 of the 51 antiferromagnets, and gave moments to all 6 that have no magnetic order. Its competing phases and elements may have used any of our builds. Put on one zero, their energies agreed within 0.13 meV per atom in nine of ten, but about one magnetic run in fifty ended in another state."}, "notes": ["The moments are spins alone, and a site's is that within a sphere whose radius is about 0.4 of its atom's shortest bond.", "The values with spin–orbit coupling rest on a further run, with no atom moved and the spins started along c. All the others leave it out.", "r²SCAN puts Eu's filled 4f levels too high, which narrows the gap of a compound of divalent Eu or closes it, and its volume can be 5% too small. It also binds trivalent Eu too weakly, by about 0.6 eV for each Eu atom beyond its usual error, in our test against measurement.", "The ground state's two gaps alone don't show whether spin–orbit coupling has inverted the bands.", "Beside the open 4f shell of trivalent Ce, Eu or Yb, the gap in r²SCAN usually opens at the 4f levels, and was 4 to 8 times too narrow in our tests on five oxides."], "caution": "Some of these results are doubtful; see the notes after them.", "values": {"magnetic_order": "antiferromagnetic", "kind_of_order_is_decided_in_this_method": true, "net_moment_μB_per_formula_unit": 0.0, "site_moments_μB": {"Eu": [6.13, -6.13]}, "with_spin_orbit": {"sizes_of_spin_moments_μB": {"Eu": 6.12}}, "without_it_on_the_same_k_points": {"sizes_of_spin_moments_μB": {"Eu": 6.13}}, "list_of_orders": [{"order": "the ground state's order (spins opposed in all of the Eu–Eu pairs at 5.76 Å, all at 5.98 Å and none at 6.84 Å)", "energy_meV_per_magnetic_atom": -8.6}, {"order": "spins opposed in all of the Eu–Eu pairs at 5.76 Å, 1/3 at 5.98 Å and 2/3 at 6.84 Å", "energy_meV_per_magnetic_atom": -8.5}, {"order": "spins opposed in half of the Eu–Eu pairs at 5.76 Å, half at 5.98 Å and 1/3 at 6.84 Å", "energy_meV_per_magnetic_atom": -2.5}, {"order": "spins opposed in half of the Eu–Eu pairs at 5.76 Å, half at 5.98 Å and all at 6.84 Å", "energy_meV_per_magnetic_atom": -1.9}, {"order": "parallel spins", "energy_meV_per_magnetic_atom": 0}]}, "structure": {"cell": {"a": 9.804, "c": 11.527}, "sites": [["Sr", "18e", 0.3684, 0, 0.25], ["Eu", "6a", 0, 0, 0.25], ["Ir", "6b", 0, 0, 0], ["O", "36f", 0.0246, 0.1825, 0.3925]], "relaxed_in": "r²SCAN", "starting_structure": "a guess, made by putting other elements into another crystal's structure, and relaxing or resizing it with learned potentials"}, "ground_state": {"method": "r²SCAN", "program": "dft", "energy_above_hull_meV_per_atom": 0}, "notes_on_the_results": {"notes": ["By their coarse meshes of k-points, the list's energies can be several meV off.", "Its Eu has a moment of about 6 μB, which marks it as trivalent, or nearly so. The real trivalent ion has no moment in its ground state, since its orbital moment, which is left out here, cancels its spin. r²SCAN also puts its one empty majority-spin 4f level at or just above the Fermi level, which closes any real gap or makes it far too narrow.", "Spins are opposed in all of the Eu–Eu pairs at 5.76 Å and in all at 5.98 Å. The spins form alternating (101) layers, 3.4 Å apart.", "This is the lowest state found from eight collinear starts. The list's distances and energies, per Eu, are from rougher runs with fewer k-points, on the structure relaxed from parallel spins. With the full k-points, and relaxed only where that promised a gain, this state lies 9.1 meV per Eu below parallel spins. Relaxing this order promised next to no gain, so its structure is the one to which the parallel start relaxed. The list leaves out further states, from +1.2 up."]}}